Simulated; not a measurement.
{"formula": "NaMn3I8", "space_group": "R-3m", "property": "band gap", "method": {"name": "HSE06, without phonons or spin–orbit coupling", "program": "dft", "known_error": "In our tests HSE06 and r²SCAN disagreed on which magnets are half-metals, as on Co₂MnSi and Co₂FeSi, and we have no test of one spin's gap against measurement."}, "notes": ["HSE06 exaggerates a metal's splitting of the spins, and can make a half-metal of one that really has no such gap, or no moments.", "The calculation keeps the crystal's symmetry, so it could miss a gap that needs orbitals or charges to order, or atoms to pair.", "The remaining notes are on the crystal's structure and ground state.", "r²SCAN+U+rVV10 can choose the wrong magnetic order, or give one to a crystal that really has none."], "caution": "The crystal's structure or ground state is in some doubt; see the notes after the results.", "values": {"band_gap_eV": 0.0, "gap_of_one_spin_eV": 3.59, "sizes_of_the_largest_moments_within_atomic_spheres_μB": {"Mn": 4.57}}, "structure": {"cell": {"a": 8.361, "c": 20.206}, "sites": [["Na", "3a", 0, 0, 0], ["Mn", "9e", 0.5, 0, 0], ["I", "6c", 0, 0, 0.2489], ["I", "18h", 0.1579, 0.8421, 0.5844]], "relaxed_in": "r²SCAN+U+rVV10 (U = 1.7 eV on Mn)", "starting_structure": "a calculated one from the Alexandria database"}, "ground_state": {"method": "r²SCAN+U+rVV10", "program": "dft", "energy_above_hull_meV_per_atom": 54, "band_gap_eV": 0.0, "band_gap_with_spin_orbit_eV": 0.0, "magnetic_order": "ferromagnetic"}, "notes_on_the_results": {"notes": ["It is a half-metal in HSE06: the minority spin has a gap of 3.59 eV, with the Fermi level about 0.3 eV above the gap's lower edge.", "In r²SCAN+U+rVV10 it is a half-metal too.", "The remaining notes are on the crystal's structure and ground state.", "The ground state's Fermi level lies about 0.1 eV below a gap of about 2.7 eV, with 1 hole between them for every 12 atoms.", "The crystal comes out as a metal with its U, which suits insulators: a U favours moments, and an order of charges or orbitals that would open a gap can be missed."]}, "run_times": {"this_property": ["HSE06 single point with band energies (12 atoms, 50 k-points, bands at 5 k-points, spin-polarised): 4.6 min on 16 vCPUs (Intel Xeon).", "HSE06 single point with band energies (12 atoms, 50 k-points, bands at 5 k-points, spin-polarised): 3.0 min on 32 vCPUs (Intel Xeon).", "PBEsol+U single point, 2 runs (12 atoms, 9 k-points, spin-polarised): 4 s each on 4 vCPUs (AMD EPYC).", "PBEsol+U search for the lowest filling of the orbitals (12 atoms, 9 k-points, spin-polarised, light settings): 4 s on 4 vCPUs (AMD EPYC).", "Together these used 2.9 vCPU-hours."]}}